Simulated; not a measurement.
{"formula": "SrB2S4", "space_group": "P2_1/c", "property": "Seebeck coefficient against doping and temperature", "of": {"carriers": "holes"}, "method": {"name": "Boltzmann equation at a constant relaxation time, on r²SCAN's bands with spin–orbit coupling", "program": "The DFT code and BoltzTraP2 26.3.1", "known_error": "In our only tests with gaps over 1 eV in r²SCAN, on three oxides and TiCoSb, whose gaps reach 2.2 eV, it fell short of all 14 measured coefficients, typically by a third. Our checks add no k-points between the lines that a note describes, so a value can occasionally be off by several times what they show, above all where many bands cross near an edge, as in a supercell."}, "notes": ["Each mass is that of one parabolic band with as many holes and the same conductivity or Seebeck coefficient.", "While one sign of carrier conducts, the coefficient depends on how the relaxation time changes with energy, and not on its length. The second set of values has scattering in proportion to the density of states, which in doped crystals missed measurements by more, nearly always falling short, and sometimes had the wrong sign.", "The highest power factor is sought among the dopings of 10¹⁷ to 10²¹ per cm³ that give the coefficient the carriers' own sign, and leave the Fermi level within 0.5 eV of the gap.", "Doping only moves the Fermi level in the static crystal's bands, which is crude at 10²¹ per cm³. Phonon drag and polarons are left out, and whether the crystal can be so doped or so heated isn't calculated.", "The remaining notes are on the crystal's structure and ground state.", "The gap in r²SCAN is typically 20 to 30% too narrow, by our tests."], "caution": "Some of these results are doubtful; see the notes after them.", "values": {"net_doping_per_cm3": [1e+18, 1e+19, 1e+20, 1e+21], "seebeck_coefficient_microvolt_per_K": {"300 K": [638, 440, 252, 75], "600 K": [707, 509, 311, 112], "900 K": [738, 539, 341, 141]}, "seebeck_coefficient_with_scattering_by_density_of_states_microvolt_per_K": {"300 K": [541, 345, 170, 69], "600 K": [660, 462, 268, 91], "900 K": [704, 506, 309, 114]}, "seebeck_coefficient_by_axis_microvolt_per_K": {"best conducting": {"300 K": [648, 450, 260, 75], "600 K": [707, 508, 310, 106], "900 K": [730, 531, 332, 128]}, "second": {"300 K": [586, 390, 206, 66], "600 K": [694, 496, 302, 130], "900 K": [748, 549, 352, null]}, "third": {"300 K": [570, 374, 193, 83], "600 K": [740, 542, 353, null], "900 K": [null, null, null, null]}}, "conductivity_over_relaxation_time_1e18_per_ohm_m_s": {"300 K": [0.017, 0.17, 1.6, 13], "600 K": [0.013, 0.13, 1.3, 11], "900 K": [0.01, 0.1, 1.0, 8.5]}, "conductivity_over_relaxation_time_by_axis_1e18_per_ohm_m_s": {"best conducting": {"300 K": [0.043, 0.43, 4.2, 37], "600 K": [0.035, 0.35, 3.4, 29], "900 K": [0.027, 0.27, 2.6, 22]}, "second": {"300 K": [0.0049, 0.048, 0.42, 2.3], "600 K": [0.0029, 0.029, 0.28, 2.1], "900 K": [0.0023, 0.023, 0.22, null]}, "third": {"300 K": [0.0026, 0.025, 0.21, 1.1], "600 K": [0.0016, 0.016, 0.16, null], "900 K": [null, null, null, 1.9]}}, "fermi_level_below_the_valence_band_top_eV": {"300 K": [-0.12, -0.06, 0.01, 0.11], "600 K": [-0.31, -0.19, -0.06, 0.09], "900 K": [-0.51, -0.33, -0.15, 0.05]}, "conductivity_mass_in_electron_masses": {"300 K": [1.7, 1.7, 1.7, 2.1], "600 K": [2.2, 2.2, 2.2, 2.6], "900 K": [2.8, 2.8, 2.8, 3.3]}, "seebeck_mass_in_electron_masses": {"300 K": [3.1, 3.1, 3.2, 2.6], "600 K": [2.6, 2.6, 2.6, 2.1], "900 K": [2.2, 2.2, 2.2, 1.9]}, "highest_power_factor_over_relaxation_time_1e10_W_per_m_K2_s": {"300 K": 13, "600 K": 18, "900 K": 19}, "doping_at_that_power_factor_per_cm3": {"300 K": 3e+20, "600 K": 4e+20, "900 K": 5e+20}, "seebeck_coefficient_at_that_power_factor_microvolt_per_K": {"300 K": 160, "600 K": 189, "900 K": 195}, "gap_of_these_bands_eV": 3.12}, "structure": {"cell": {"a": 6.512, "b": 14.204, "c": 6.12, "beta": 109.98}, "sites": [["Sr", "4e", 0.1889, 0.1032, 0.3043], ["B", "4e", 0.2709, 0.7278, 0.8202], ["B", "4e", 0.4657, 0.5839, 0.5689], ["S", "4e", 0.0857, 0.7389, 0.0062], ["S", "4e", 0.2673, 0.0075, 0.8563], ["S", "4e", 0.3708, 0.5998, 0.8301], ["S", "4e", 0.4724, 0.1957, 0.0609]], "relaxed_in": "r²SCAN", "starting_structure": "a measured one from the Crystallography Open Database"}, "ground_state": {"method": "r²SCAN", "program": "dft", "energy_above_hull_meV_per_atom": 0, "magnetic_order": "none"}, "notes_on_the_results": {"notes": ["The bands have a gap of 3.12 eV, against a gap of 3.12 eV without spin–orbit coupling.", "The sums count the calculated bands' states within 1.2 eV of the band edges, with BoltzTraP2's limit on the Fermi function's argument (fd._FD_XMAX) set to 60. For the second set, our script finds the mean squared velocity at each energy in bins of 0.005 meV, on up to eight randomly shifted k-meshes.", "BoltzTraP2 interpolated the bands from 567 k-points that symmetry leaves distinct, and misses further points near the edges by about 1 meV. The crystal's lattice planes lie up to 14.2 Å apart, so each k-point near a band edge was put on a line of 16 across the zone, at right angles to those planes. As a check, the sums were repeated with lines of half as many, and with a Fourier series that is smoother from one line to the next, each time with other random shifts. That changes the given tables of Seebeck coefficients and conductivities by 5% or less, with a coefficient's size taken as at least 86 μV/K and at most 500. Any that it changes by over 5%, or doesn't give, is null, as is an axis's coefficient wherever its conductivity is. So is any mass or power factor that rests on one, or itself changes by over 10%, or whose best doping isn't settled.", "The values without an axis are for grains of all orientations side by side. In so low a symmetry the axes are the conductivity's principal ones, which are found anew at each doping and temperature. It can conduct under 5% as well along the third as it does at best, so the coefficient there is of little use."]}, "run_times": {"this_property": ["r²SCAN+SOC single point with band energies, 5 runs (28 atoms, 20 k-points): from 22 s (bands at 5 k-points) to 5.3 min (bands at 232 k-points) on 16 vCPUs, summing to 11 min.", "BoltzTraP2, band interpolation and Boltzmann transport, 3 runs (28 atoms, 20 bands): from 21 s (313 irreducible k-points) to 35 s (567 irreducible k-points) on 4 vCPUs (Intel Xeon), summing to 88 s.", "Together these used 3.0 vCPU-hours."]}}